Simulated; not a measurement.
{"formula": "ZrRu2", "space_group": "P6_3/mmc", "property": "Mössbauer parameters", "of": {"nucleus": "99Ru"}, "method": {"name": "r²SCAN", "program": "dft", "known_error": "In our tests its isomer shifts missed 11 measured ones by 0.06 mm/s on average, of a range of 1.9."}, "notes": ["The parameters are for atoms at rest. Velocities are for the γ ray of 89.4 keV. The coupling is eQVzz, for the excited level's tabulated quadrupole moment Q of +231 mb (Stone, IAEA, INDC(NDS)-0833, 2021). A site's number counts its element's sites in the structure's order.", "The isomer shift is against Ru metal, from the density at the nucleus by a straight line that is fitted to the measured shifts of 11 sites. Four of those are complex ions, which we calculated in salts of our own choice. We haven't compared this nucleus's calculated couplings with measured ones."], "caution": "The crystal's structure or ground state is in some doubt; see the notes after the results.", "values": {"sites": {"Ru1": {"isomer_shift_mm_per_s": 0.09, "quadrupole_coupling_mm_per_s": -0.38, "Vzz_1e21_V_per_m2": -4.86, "asymmetry": 0, "Vzz_axis": "along c"}, "Ru2": {"isomer_shift_mm_per_s": 0.2, "quadrupole_coupling_mm_per_s": -0.12, "Vzz_1e21_V_per_m2": -1.54, "asymmetry": 0.3, "Vzz_axis": "at right angles to c"}}, "mean_isomer_shift_mm_per_s": 0.17}, "structure": {"cell": {"a": 5.141, "c": 8.575}, "sites": [["Zr", "4f", "1/3", "2/3", 0.0677], ["Ru", "2a", 0, 0, 0], ["Ru", "6h", 0.8284, 0.6568, 0.25]], "relaxed_in": "r²SCAN", "starting_structure": "a measured one from the Crystallography Open Database"}, "ground_state": {"method": "r²SCAN", "program": "dft", "energy_above_hull_meV_per_atom": 80, "magnetic_order": "none"}, "notes_on_the_results": {"notes": ["By Löwdin's projections, Ru1's d orbitals hold 7.30 electrons, and dxy + dx²−y² − (dxz + dyz)/2 − dz² is +0.14, with z along the axis of Vzz; Ru2's d orbitals hold 7.26 electrons, and dxy + dx²−y² − (dxz + dyz)/2 − dz² is +0.14, with z along the axis of Vzz. These counts move charge from anions to cations, so they compare only between sites with like neighbours, and to about 0.03 electron. A positive imbalance makes Vzz more positive, but uneven p orbitals, which aren't counted, often outweigh it.", "The remaining notes are on the crystal's structure and ground state.", "Learned potentials relaxed some other structures of this formula and put them higher, and DFT didn't calculate them, so one may still be lower."]}, "run_times": {"this_property": ["r²SCAN single point with electric field gradients (12 atoms, 1,176 k-points): 9 s on 16 vCPUs (AMD EPYC).", "r²SCAN single point with electric field gradients (12 atoms, 600 k-points): 11 s on 4 vCPUs (AMD EPYC).", "r²SCAN single point (12 atoms, 600 k-points): 16 s on 4 vCPUs (AMD EPYC).", "Together these used 4.2 vCPU-minutes."]}}